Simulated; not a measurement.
{"formula": "AcMg6In2", "space_group": "P4/mmm", "property": "electric field gradients and quadrupole couplings", "method": {"name": "r²SCAN", "program": "dft", "known_error": "In our tests on 74 crystals, 83 quadrupole couplings of various elements lay typically 10% from the measured ones, and within 25% four times in five, though small ones can be far off."}, "notes": ["The gradients are for atoms at rest. Vzz is the tensor's principal value of largest size. A coupling is the size of eQVzz/h, for the isotope's tabulated quadrupole moment Q (Stone, IAEA, INDC(NDS)-0833, 2021). A site's number counts its element's sites in the structure's order.", "Spin–orbit coupling is left out, which can move the gradients at and beside In. In our tests it moved some heavy elements' by next to nothing, and Bi's in Bi₂Se₃ by over half.", "We haven't compared a gradient at Ac with measurement, so the known error doesn't cover it."], "caution": "Some of these results are doubtful; see the notes after them.", "structure": {"cell": {"a": 4.694, "c": 10.481}, "sites": [["Ac", "1a", 0, 0, 0], ["Mg", "1b", 0, 0, 0.5], ["Mg", "1d", 0.5, 0.5, 0.5], ["Mg", "4i", 0, 0.5, 0.2985], ["In", "2h", 0.5, 0.5, 0.1362]], "relaxed_in": "r²SCAN", "starting_structure": "a calculated one from the Alexandria database"}, "values": {"sites": {"Ac": {"Vzz_1e21_V_per_m2": 10.3, "asymmetry": 0.0}, "Mg1": {"Vzz_1e21_V_per_m2": -0.26, "asymmetry": 0.0, "isotope": "25Mg", "quadrupole_coupling_size_MHz": 1.26, "highest_NQR_line_MHz": 0.379}, "Mg2": {"Vzz_1e21_V_per_m2": 0.17, "asymmetry": 0.0, "isotope": "25Mg", "quadrupole_coupling_size_MHz": 0.835, "highest_NQR_line_MHz": 0.25}, "Mg3": {"Vzz_1e21_V_per_m2": 0.59, "asymmetry": 0.84, "isotope": "25Mg", "quadrupole_coupling_size_MHz": 2.83, "highest_NQR_line_MHz": 0.767}, "In": {"Vzz_1e21_V_per_m2": 7.71, "asymmetry": 0.0, "Vzz_axis": "along c (towards a neighbouring In)", "isotope": "115In", "quadrupole_coupling_size_MHz": 144, "highest_NQR_line_MHz": 24.0}}}, "ground_state": {"method": "r²SCAN", "program": "dft", "energy_above_hull_meV_per_atom": 18, "magnetic_order": "none"}, "notes_on_the_results": {"notes": ["By Löwdin's projections, In's p orbital along the axis of Vzz holds 0.96 electrons, and the two across it 1.07 each on average. These counts move charge from anions to cations, so they compare only between sites with like neighbours, and to about 0.03 electron. In our tests an imbalance of under 0.2 electron followed the gradient poorly.", "At Ac, Mg1, Mg2 and Mg3, a coarser mesh of k-points may change the gradient by up to a quarter, or by 0.04 × 10²¹ V/m² where it is small.", "Where the asymmetry is near 1, Vzz's sign and axis say little."]}, "run_times": {"this_property": ["r²SCAN single point with electric field gradients (9 atoms, 1,690 k-points): 17 s on 16 vCPUs (Intel Xeon).", "r²SCAN single point with electric field gradients (9 atoms, 784 k-points): 26 s on 4 vCPUs (Intel Xeon).", "r²SCAN single point (9 atoms, 384 k-points): 26 s on 4 vCPUs (Intel Xeon).", "Together these used 8.0 vCPU-minutes."]}}